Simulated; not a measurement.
{"material": "A free film of antipolar orthorhombic (Pbca) HfO2 with (001) faces, 6 layers of cations thick, at its crystal's own lattice, with 5 × (H2O taken up) on each face of the cell", "series": ["A free film of antipolar orthorhombic (Pbca) HfO2 with (001) faces, 6 layers of cations thick, at its crystal's own lattice, with both faces ended alike. What changes is the ending.", "A free film of antipolar orthorhombic (Pbca) HfO2 with (001) faces, 6 layers of cations thick, at its crystal's own lattice, with n × (H2O taken up) on each face of the cell. What changes is the number n.", "A free film of a compound in the phase antipolar orthorhombic (Pbca) with (001) faces, 6 layers of cations thick, at its crystal's own lattice, with 5 × (H2O taken up) on each face of the cell. What changes is the compound."], "method": "Plane-wave PAW DFT in VASP 6.6.1, with static nuclei and a 600 eV cutoff, on a neutral periodic film of Hf24O58H20 with 14 Å of vacuum and a dipole correction. It was cut from the crystal's r²SCAN+rVV10 structure (indexed on a cell of 9.976, 5.215 and 5.042 Å at 90.0°, 90.0° and 90.0°), with a face of 5.215 × 9.976 Å at 90.0°. Energies are on a 2×1 k-mesh that is shifted off Γ. Levels are on a 2×2 one with Γ, which can miss a band's edge, and so are HSE06's energies, as differences from r²SCAN+rVV10's. One-shot HSE06 is HSE06's energy and levels on r²SCAN+rVV10's orbitals, without self-consistency. There is no vibrational energy, substrate or electrode. The learned potential PET-MAD, with an electrostatic term of ours, relaxed 3951 arrangements of a face on 5 cuts of the crystal, with the inside held, and then 128 whole films. It also relaxed 5 starts made from the forms that like films take at another thickness or strain, in a smaller cell or in a like compound. With steps from PET-MAD, r²SCAN+rVV10 relaxed 7 structures, and this is the lowest that keeps the phase. The others ended +0.01, +1.24, +1.32, +1.34, +1.34 and +1.41 eV from it. No larger cell was searched, and no other phase unless this film or a like one fell into it. Every atom was free, with no symmetry. The other functionals' values are single points on that structure and on its crystal's. By our own marks, a film keeps its phase if at most a twentieth of its middle layers' bonds break, as few are new, and as vectors they lie within 0.35 Å of the crystal's on average. A bond that moves by over 1.2 Å counts as broken.", "known_errors": ["r²SCAN+rVV10's adsorption energies of water, with no vibrations, against 10 heats measured on oxides' powders: 39% off on average (our mark is 25%), and 10 are too large in size; the changes between them are 59% off (mark 50%), and 26 of 33 go the right way. This missed our marks.", "r²SCAN+rVV10's adsorption energies of water and ammonia, with no vibrations, against 6 from thermal desorption off single faces of TiO2 and MgO: 24% off on average (our mark is 25%), and 5 are too large in size; the changes between them are 40% off (mark 50%), and 6 of 6 go the right way. This met our marks.", "r²SCAN+rVV10's surface energies with water, against 7 measured on powders: 62% off on average (our mark is 25%), and 0 are too large in size; the changes between them are 92% off (mark 50%), and 13 of 17 go the right way. This missed our marks.", "The crystals' ionisation energies in HSE06, one-shot or self-consistent, against 9 from photoemission on oxides and GaN: 7% off on average (our mark is 10%), and 3 are too large in size; the changes between them are 71% off (mark 50%), and 24 of 27 go the right way. This missed our marks.", "A search with twice the effort, from another seed, found a lower form, by over 0.02 J/m², in 3 of 34 films with an ending or moved ions that keep their phase. The largest gain was 0.09 J/m², or 8% of their mean surface energy.", "The records give the forms so found, but a film with no such start may have missed as much.", "With hydrogen on the faces, the levels depend on which of several nearly tied arrangements is lowest. In 33 of our first 94 watered films with several forms, those within 0.1 eV of each other differed by over 0.5 eV in the vacuum's step, and by up to 1.9 eV, or 30% of an ionisation energy.", "In PBEsol, Quantum ESPRESSO's energies for each area differ from VASP's by 1.1% on average, in 82 of our bare films.", "On average over the 348 of our bare HfO2 films that had both, one-shot HSE06 differs from self-consistent HSE06 by 0.3% in the energy for each area, +0.05 eV (+0.6%) in the ionisation energy and +0.13 eV (+2.5%) in the gap.", "Another code, our DFT code, with its own PAW files, puts the polar, antipolar and tetragonal crystals' r²SCAN+rVV10 energies over the monoclinic's within 2.1 meV per cation of VASP's, and within 3.5%."], "doubts": ["Some of these results are doubtful; see the notes after them."], "thickness_at_the_crystal's_density_nm": 1.51, "r²SCAN+rVV10_phase": "Of the 84 bonds that its middle has as cut, it has broken 0, and it has made 0 new. As vectors they lie 0.01 Å from the crystal's. The coordination there is 6.9. So it keeps its phase.", "energies": {"about": "The film's energy over that of its crystal and the gases, for the area of its two faces, so it's their mean. The cell takes up 10 H2O, as free molecules at 0 K.", "surface_energy_J_per_m2": {"r²SCAN+rVV10": -0.386, "r²SCAN": -0.408, "PBEsol": -0.5, "LDA": -0.925, "one-shot HSE06": -0.262}, "the_compound's_usual_phase": "monoclinic (P2₁/c)", "the_film's_energy_over_that_phase's_crystal_and_the_gases_meV_per_cation": {"r²SCAN+rVV10": -80.4, "r²SCAN": -66.2, "PBEsol": -93.0, "LDA": -221.3, "one-shot HSE06": -14.0}, "its_own_crystal's_part_of_that_meV_per_cation": {"r²SCAN+rVV10": 24.0, "r²SCAN": 44.1, "PBEsol": 42.3, "LDA": 28.9, "one-shot HSE06": 56.9}, "coverage": "9.61 × (H2O taken up) per nm²", "energy_of_the_change_from_the_bare_film_eV": {"for": "each (H2O taken up)", "r²SCAN+rVV10": -1.686, "r²SCAN": -1.515, "PBEsol": -1.474, "LDA": -1.908, "one-shot HSE06": -1.309, "methods_agree_on_the_sign": "yes"}}, "r²SCAN+rVV10_stress": {"about": "The film's stress beyond its crystal's, as the mean of its two faces. It's positive where a face would shrink, and x is along the cell's first axis.", "surface_stress_N_per_m": {"xx": -2.0, "yy": -0.87, "xy": 0.0}}, "levels_eV": {"the_top's_vacuum_over_the_bottom's": {"r²SCAN+rVV10": -0.01, "r²SCAN": -0.01, "PBEsol": -0.01, "LDA": -0.01}, "about_the_edges": "Against the vacuum beside each face. The film's own edges are its last filled and first empty levels, wherever in the film they lie. The crystal's edges are those of the bulk, placed by the mean potential at the middle layers' cations, so they leave out surface states and confinement.", "the_film's_own_edges": {"r²SCAN+rVV10": {"top": {"ionisation_energy": 6.55, "electron_affinity": 1.63}, "bottom": {"ionisation_energy": 6.56, "electron_affinity": 1.64}, "gap": 4.92}, "one-shot HSE06": {"top": {"ionisation_energy": 7.32, "electron_affinity": 1.14}, "bottom": {"ionisation_energy": 7.33, "electron_affinity": 1.15}, "gap": 6.18}}, "the_crystal's_edges": {"r²SCAN+rVV10": {"top": {"ionisation_energy": 6.55, "electron_affinity": 1.63}, "bottom": {"ionisation_energy": 6.56, "electron_affinity": 1.64}, "gap": 4.92}, "one-shot HSE06": {"top": {"ionisation_energy": 7.31, "electron_affinity": 1.13}, "bottom": {"ionisation_energy": 7.32, "electron_affinity": 1.14}, "gap": 6.18}}, "change_in_the_crystal's_ionisation_energy_from_the_bare_film_as_the_faces'_mean": {"r²SCAN+rVV10": -1.32, "one-shot HSE06": -1.32, "methods_agree_on_the_sign": "yes"}}, "r²SCAN+rVV10_structure": {"about": "Coordinations are Hoppe's effective ones, with their weighted bond lengths. An anion's charge is Bader's, with its hydrogens'. A face's anions are those down to 1.2 Å under its outer layer of cations.", "space_group_within_0.05_A": "P-1", "its_cut_leaves_two_like_faces": true, "the_crystal": {"coordination": 6.9, "bond_A": 2.132, "bader_charge_e": 2.66, "anions": ["8 O on 3 cations at 2.10 Å, -1.32 e", "8 O on 4 cations at 2.17 Å, -1.34 e"]}, "layers_of_cations_from_the_top": {"coordination": [6.9, 6.8, 6.9, 6.9, 6.8, 6.9], "bond_A": [2.128, 2.132, 2.132, 2.132, 2.132, 2.128], "bader_charge_e": [2.68, 2.66, 2.66, 2.66, 2.66, 2.68]}, "spacings_between_them_A": [2.537, 2.518, 2.521, 2.518, 2.537], "their_changes_from_the_crystal's_percent": [0.6, -0.1, 0.0, -0.1, 0.6], "each_face's_anions_and_any_foreign_ones_inside": {"top": ["2 O on 3 cations at 2.09 Å, -1.32 e", "2 OH on 1 cation at 2.10 Å, -0.69 e", "6 OH on 2 cations at 2.14 Å, -0.67 e", "1 OH2 on 0 cations, -0.01 e"], "bottom": ["2 O on 3 cations at 2.09 Å, -1.32 e", "2 OH on 1 cation at 2.10 Å, -0.68 e", "6 OH on 2 cations at 2.14 Å, -0.67 e", "1 OH2 on 0 cations, -0.01 e"]}, "cell_A": [[5.215, 0.0, 0.0], [0.0, 9.976, 0.0], [0.0, 0.0, 35.2]], "fractional_positions": {"H": "0.3909 0.0236 0.8006; 0.3366 0.1294 0.7692; 0.0642 0.2749 0.7467; 0.2429 0.9809 0.7417; 0.7380 0.5067 0.7403; 0.6024 0.2473 0.7400; 0.8647 0.1052 0.7254; 0.3595 0.3884 0.7240; 0.9971 0.6506 0.7076; 0.4944 0.8501 0.7066; 0.5053 0.1498 0.2934; 0.0025 0.3493 0.2924; 0.6402 0.6115 0.2760; 0.1350 0.8948 0.2746; 0.3972 0.7526 0.2600; 0.2618 0.4933 0.2596; 0.7567 0.0190 0.2583; 0.9354 0.7250 0.2533; 0.6627 0.8705 0.2308; 0.6077 0.9764 0.1994", "O": "0.2556 0.0578 0.7848; 0.4252 0.2251 0.7324; 0.9097 0.2818 0.7317; 0.7616 0.5360 0.7145; 0.7714 0.0287 0.7144; 0.2727 0.4700 0.7142; 0.2606 0.9647 0.7141; 0.1184 0.7079 0.6934; 0.6182 0.7918 0.6931; 0.6310 0.2896 0.6607; 0.1318 0.2105 0.6606; 0.7590 0.5249 0.6443; 0.2583 0.9759 0.6440; 0.7345 0.0245 0.6431; 0.2353 0.4760 0.6428; 0.3755 0.7072 0.6244; 0.8760 0.7932 0.6243; 0.8747 0.2903 0.5896; 0.3744 0.2099 0.5895; 0.7381 0.5232 0.5722; 0.2382 0.9767 0.5721; 0.7603 0.0234 0.5713; 0.2606 0.4767 0.5713; 0.6232 0.7906 0.5531; 0.1233 0.7093 0.5531; 0.6245 0.2906 0.5183; 0.1245 0.2094 0.5183; 0.7611 0.5234 0.5004; 0.2610 0.9765 0.5004; 0.7387 0.0234 0.4996; 0.2385 0.4765 0.4995; 0.8752 0.7906 0.4817; 0.3751 0.7093 0.4816; 0.8763 0.2906 0.4469; 0.3764 0.2093 0.4468; 0.7391 0.5232 0.4287; 0.2393 0.9766 0.4286; 0.7614 0.0232 0.4279; 0.2616 0.4767 0.4278; 0.6252 0.7900 0.4105; 0.1249 0.7096 0.4103; 0.1236 0.2067 0.3757; 0.6241 0.2927 0.3755; 0.7644 0.5239 0.3572; 0.2652 0.9755 0.3569; 0.7414 0.0240 0.3559; 0.2407 0.4751 0.3556; 0.8678 0.7894 0.3394; 0.3687 0.7104 0.3392; 0.3814 0.2082 0.3069; 0.8813 0.2921 0.3066; 0.7391 0.0352 0.2859; 0.7270 0.5300 0.2858; 0.2283 0.9713 0.2855; 0.2381 0.4640 0.2854; 0.0899 0.7182 0.2682; 0.5745 0.7748 0.2675; 0.7435 0.9421 0.2151", "Hf": "0.4633 0.1179 0.6808; 0.9648 0.3815 0.6803; 0.9636 0.8957 0.6783; 0.4623 0.6044 0.6781; 0.5358 0.3836 0.6078; 0.0360 0.1160 0.6078; 0.5340 0.8831 0.6069; 0.0337 0.6174 0.6067; 0.9652 0.3847 0.5364; 0.4650 0.1152 0.5364; 0.9638 0.8850 0.5352; 0.4641 0.6150 0.5352; 0.5356 0.3849 0.4648; 0.0358 0.1150 0.4648; 0.5347 0.8847 0.4636; 0.0345 0.6152 0.4635; 0.9659 0.3825 0.3932; 0.4657 0.1168 0.3931; 0.9637 0.8839 0.3921; 0.4638 0.6164 0.3921; 0.5374 0.3956 0.3218; 0.0361 0.1042 0.3217; 0.0349 0.6185 0.3197; 0.5363 0.8820 0.3191"}}, "notes_on_the_results": {"doubts": ["The bare film that its change counts from lies on another cut of the crystal, so that change includes rearranging the film from one cut to the other.", "The bare film that its change counts from is only metastable, 0.16 J/m² over one that has left the phase, in r²SCAN+rVV10.", "Some of its molecules are on no cation, and can turn at little cost, so its levels and the vacuum's step are those of just one of many nearly tied arrangements."]}, "run_times": ["a crystal's r²SCAN+rVV10 relaxation in VASP, with steps from PET-MAD, 2 runs (12 to 24 atoms): 473 to 482 s each on 16 vCPUs (AMD EPYC).", "a search of the faces with the learned potential PET-MAD, 14 runs (72 to 102 atoms): 271 to 1,990 s each on 16 vCPUs (AMD EPYC, Intel Xeon).", "a film's r²SCAN+rVV10 relaxation in VASP, with steps from PET-MAD, 5 runs (72 atoms): 733 to 1,155 s each on 16 vCPUs (AMD EPYC, Intel Xeon).", "a film's r²SCAN+rVV10 relaxation in VASP, with steps from PET-MAD, 7 runs (102 atoms): 652 to 1,418 s each on 32 vCPUs (AMD EPYC, Intel Xeon).", "relaxations with the learned potential PET-MAD, 7 runs (72 to 102 atoms): 45 to 161 s each on 8 vCPUs (AMD EPYC, Intel Xeon).", "a film's single points in VASP, in r²SCAN+rVV10, r²SCAN, PBEsol and the LDA, with Bader's charges by critic2 (102 atoms): 1,631 s on 32 vCPUs (AMD EPYC).", "a film's one-shot HSE06 single point in VASP, after one in r²SCAN+rVV10, 2 runs (72 to 102 atoms): 1,204 to 1,775 s each on 32 vCPUs (AMD EPYC).", "a crystal's single points in VASP, in r²SCAN+rVV10, r²SCAN, PBEsol and the LDA, with Bader's charges by critic2 (24 atoms): 298 s on 8 vCPUs (AMD EPYC).", "a crystal's one-shot HSE06 single point in VASP, after one in r²SCAN+rVV10, 2 runs (24 atoms): 238 to 265 s each on 16 vCPUs (AMD EPYC, Intel Xeon).", "a crystal's single points in VASP, in r²SCAN+rVV10, r²SCAN, PBEsol and the LDA, with Bader's charges by critic2, 2 runs (12 to 24 atoms): 176 to 325 s each on 16 vCPUs (AMD EPYC).", "a crystal's one-shot HSE06 single point in VASP, after one in r²SCAN+rVV10 (12 atoms): 135 s on 8 vCPUs (AMD EPYC).", "a film's single points in VASP, in r²SCAN+rVV10, r²SCAN, PBEsol and the LDA, with Bader's charges by critic2 (72 atoms): 1,629 s on 16 vCPUs (AMD EPYC).", "a molecule's r²SCAN+rVV10 relaxation in VASP, and its single points in the other functionals (3 atoms): 457 s on 16 vCPUs (AMD EPYC)."]}